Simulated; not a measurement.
{"formula": "Pb2ZrTiO6", "space_group": "P4mm", "property": "point defect", "of": {"defect": "Tl on Pb's site"}, "method": {"name": "DD-RSH-CAM supercell at one k-point, with the atoms held where r²SCAN left them after a search in PBEsol, and corrected for its size", "program": "VASP 6.6.1, with our DFT code for the band gap and the permittivities, and pydefect 0.10.1 for the correction", "known_error": "Four deep acceptors' levels were 0.4 to 1.2 eV deeper than measured."}, "notes": ["Charges from +1 to −1 were calculated, in a supercell of 80 atoms whose images lie 11.3 Å apart. There, at one mean-value k-point, away from Γ, VASP relaxed seven defect structures with PBEsol, and then, with r²SCAN, the best at each charge that the defect held. A relaxation stops, often at its first step in the second functional, once it is predicted to gain under 4 meV more in the first or 8 meV in the second, and that gain is counted. One that runs out of steps may have up to 50 meV left. The size correction (after Kumagai and Oba) uses a static permittivity of 20 to 161 by axis.", "Spin–orbit coupling is left out, and could move a level in the 6p shell of Tl by half an eV or more, though hardly one in its 6s shell.", "Only the nearest neighbours are listed, so longer bonds may be left out.", "The remaining notes are on the crystal's structure and ground state.", "The gap in r²SCAN is typically 20 to 30% too narrow, by our tests.", "With spin–orbit coupling a gap in r²SCAN is usually too narrow, so it needn't be nearer the real one than the gap without."], "values": {"host_band_gap_eV": 3.89, "stable_charges": [1, -1], "transition_levels": [{"charges": "+1/-1", "above_valence_band_eV": 1.13, "below_conduction_band_eV": 2.76}]}, "structure": {"cell": {"a": 5.646, "c": 4.324}, "sites": [["Pb", "2c", 0.5, 0, 0], ["Zr", "1a", 0, 0, 0.4384], ["Ti", "1b", 0.5, 0.5, 0.4486], ["O", "1a", 0, 0, 0.8948], ["O", "1b", 0.5, 0.5, 0.8516], ["O", "4d", 0.2584, 0.2584, 0.3537]], "relaxed_in": "r²SCAN", "starting_structure": "a calculated one from the Materials Project"}, "ground_state": {"method": "r²SCAN", "program": "our DFT code", "energy_above_hull_meV_per_atom": 21, "magnetic_order": "none"}, "notes_on_the_results": {"notes": ["VASP then ran DD-RSH-CAM on four of the defect's structures and on the perfect cell, with the atoms held. Those are the states that were stable in r²SCAN or might become so, and the hybrid hasn't tested any other charge. The valence-band top is the perfect cell's highest level, moved by r²SCAN's step from its k-point to the true top, and the gap of 3.9 eV is DD-RSH-CAM's by our DFT code. These values leave out spin–orbit coupling, which narrows the ground state's gap by 0.18 eV. DD-RSH-CAM's share of exact exchange falls from 100% at short range to 17% at long range, which is the inverse of the crystal's electronic permittivity, and is half way between at 0.3 Å. Where a band edge is made of d levels whose shell isn't full, DD-RSH-CAM's gap can be far too wide: by 1 to 3 eV in the monoxides from MnO to NiO (Liu et al., 2020, J. Phys.: Condens. Matter 32, 015502). In our tests it is 0.7 eV too wide in TiO₂, whose shell is empty, and in LiCoO₂, whose cobalt has no moment, it is 6.5 eV where HSE06 gives 4.2.", "As the Fermi level rises through the gap, the defect's charge goes from +1 to −1. (+1/−1) lies 1.13 eV above the valence-band top and 2.76 eV below the conduction-band bottom. It takes more than one electron at once (negative U), and there the charge 0 lies 0.24 eV higher.", "Counting from the valence-band top, the study from r²SCAN's energies, in HSE06's gap of 3.5 eV, has (+1/−1) at 0.85 eV. That puts (+1/−1) 2.62 eV below HSE06's conduction-band bottom.", "At a charge of −1, it has 12 O at 2.80 to 3.22 Å, where Pb had 8 O at 2.52 to 2.90 Å, and lies 0.3 Å off the site. At a charge of +1, it has 8 O at 2.30 to 2.61 Å, where Pb had 8 O at 2.52 to 2.90 Å."]}, "run_times": {"this_property": ["Our DFT code, r²SCAN DFPT permittivity and Born charges with their ground state (10 atoms, 72 k-points, further k-points of its own for the field's response): 14 s on 4 vCPUs (AMD EPYC).", "Our DFT code, RPA@r²SCAN dielectric matrix at one q-point with its ground state (10 atoms, 4 k-points, 1,237 empty bands, 150 eV screening cutoff): 17 s on 16 vCPUs (AMD EPYC).", "Our DFT code, DD-RSH-CAM single point (10 atoms, 64 k-points): 17 s on 16 vCPUs (Intel Xeon 6975P-C).", "Our DFT code, DD-RSH-CAM's screened stand-in single point with band energies (10 atoms, 64 k-points, bands at 2 k-points): 37 s on 16 vCPUs (AMD EPYC).", "Our DFT code, r²SCAN single point (10 atoms, 72 k-points): 4 s on 4 vCPUs (AMD EPYC 9R45).", "Our DFT code, HSE06 single point with band energies (10 atoms, 64 k-points, bands at 2 k-points): 24 s on 16 vCPUs (Intel Xeon 6975P-C).", "Our DFT code, r²SCAN single point with band energies (10 atoms, 175 k-points, bands at 4 k-points): 6 s on 4 vCPUs (AMD EPYC).", "Our DFT code, r²SCAN DFPT Γ-point phonons, permittivity and Born charges with their ground state (10 atoms, 72 k-points, further k-points of its own for the field's response): 61 s on 4 vCPUs (Intel Xeon 6975P-C).", "Our DFT code, r²SCAN DFPT Γ-point phonons with their ground state (10 atoms, 250 k-points): 62 s on 4 vCPUs (Intel Xeon 6975P-C).", "pydefect, finite-size charge corrections, 15 runs: 2 to 4 s each on 4 vCPUs, summing to 43 s.", "Its runs, timed or not, include those on the perfect crystal, and the semilocal search for the defect's structures."]}}